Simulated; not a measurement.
{"formula": "CoNi7Si8", "space_group": "P-1", "property": "surface energy and work function", "of": {"face": "(0 0 1)", "termination": "Ni4Si4, with CoNi3Si4 at 1.65 Å beneath it as cut"}, "method": {"name": "r²SCAN on a slab", "program": "dft", "known_error": "In our r²SCAN tests, work functions were 0.2 eV too low on average and up to 0.7 (37 faces of 16 crystals), and five elements' mean surface energies within 21% of measurement; compounds' are untested."}, "notes": ["The slab has no spin, so any moment that Ni would take up at the face is left out.", "The surface stress is rough: in our test on one face of a metal, it went from 0.8 to 1.9 N/m with the mesh and the thickness.", "The slab is bare and stoichiometric. A learned potential (PET-OMat) chose its cut and starting positions, from which r²SCAN relaxed it. A reconstruction may have been missed, and no other thickness was tried.", "The remaining notes are on the crystal's structure and ground state.", "r²SCAN puts the magnetic metals Cr, Fe and Co too low in energy beside many of their compounds, so one that has been made can seem unstable, most of all where that element is among its competing phases."], "values": {"surface_energy_J_per_m2": 2.04, "work_function_eV": 4.79, "tensile_surface_stress_averaged_over_directions_N_per_m": -0.3, "outer_atoms_move_out_from_slab_middle_A": {"Si": -0.1, "Ni": -0.16}}, "structure": {"cell": {"a": 7.584, "b": 7.594, "c": 8.358, "alpha": 114.41, "beta": 114.36, "gamma": 95.2}, "sites": [["Co", "2i", 0.0947, 0.2865, 0.374], ["Ni", "2i", 0.0367, 0.3459, 0.8735], ["Ni", "2i", 0.1533, 0.9639, 0.1242], ["Ni", "2i", 0.2126, 0.9029, 0.6225], ["Ni", "2i", 0.2856, 0.5969, 0.3752], ["Ni", "2i", 0.3476, 0.5366, 0.8774], ["Ni", "2i", 0.4047, 0.2145, 0.6269], ["Ni", "2i", 0.4658, 0.1552, 0.1263], ["Si", "2i", 0.0152, 0.4361, 0.6228], ["Si", "2i", 0.0686, 0.9912, 0.3747], ["Si", "2i", 0.1823, 0.265, 0.1284], ["Si", "2i", 0.2335, 0.8173, 0.873], ["Si", "2i", 0.262, 0.6828, 0.1252], ["Si", "2i", 0.3176, 0.2359, 0.8755], ["Si", "2i", 0.4259, 0.51, 0.6218], ["Si", "2i", 0.4865, 0.0684, 0.3751]], "relaxed_in": "r²SCAN", "starting_structure": "an ordered model of a disordered alloy, made by putting other elements into a structure from the Materials Project or the Crystallography Open Database and relaxing it with the learned potential PET-OMat", "slab": {"atoms": 64, "thickness_A": 13.2, "surface_cell": {"a": 7.58, "b": 7.59, "gamma": 95.2}}}, "ground_state": {"method": "r²SCAN", "program": "dft", "energy_above_hull_meV_per_atom": 2, "magnetic_order": "none"}, "notes_on_the_results": {"notes": ["The cut breaks 27.9 Ni–Si (2.29 to 2.40 Å), 7.0 Ni–Ni (2.67 to 2.72 Å) and 7.0 Si–Si (2.64 to 2.65 Å) bonds per nm², for the two new faces together."]}, "run_times": {"this_property": ["The learned potential PET-OMat, first guess at the structure, which DFT may not use (32 atoms): 16 s on 4 vCPUs (Intel Xeon).", "The learned potential PET-OMat, screening and relaxations of candidate slabs, 4 runs (at most 112 atoms): from 44 s (1 face) to 3.5 min (14 faces) on 16 vCPUs, summing to 6.5 min.", "r²SCAN relaxation in a fixed cell, 6 runs (64 atoms, 25 k-points, cell with vacuum): from 76 s (5 steps) to 2.8 min (6 steps) on 16 vCPUs (AMD EPYC), summing to 10 min.", "r²SCAN single point, 9 runs: from 91 s (32 atoms, 560 k-points) to 3.5 min (64 atoms, 56 k-points, cell with vacuum) on 16 vCPUs (AMD EPYC), summing to 20 min.", "Together these used 9.9 vCPU-hours.", "These runs were for 6 cuts of its faces together."]}}